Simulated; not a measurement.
{"formula": "Sr2YPt4Ge3", "space_group": "P-4m2", "property": "orbital make-up of the electronic states", "method": {"name": "r²SCAN, with Löwdin's projections of the states", "program": "our DFT code", "known_error": "In our tests on 61 crystals, our DFT code and VASP agreed within 0.05 eV on a centre and 1 point on a share nine times in ten, but another choice of orbitals often changes a share by 10 to 60% of itself, and typically moves a centre by 0.1 eV, or by 0.3 for an early metal's d and 0.7 for a metal's p."}, "notes": ["Our DFT code projects the states on free atoms' orbitals, made orthogonal by Löwdin's method, and our own script averages over energy, so counts and shares are approximate.", "A shell's centre is the mean energy of the middle 80% of its filled states, over all its element's atoms, and its marks are the means around their 10% and 90% points. Its count includes its share of the bonds, so a formally empty shell has one too.", "Energies are from the Fermi level, and states are counted down to −12 eV, or −17 for Y 4d, Ge 4s and Ge 4p. A shell may have gaps between its marks, so its centre is a mean and needn't be a level. Weight in a distant band can pull a mark far out, and the centre too.", "Densities of states are of both spins, and are converged to about 5%, except beside narrow peaks and in dips. Those at the Fermi level are averaged over about 0.1 eV, so beside a steep edge they take in its tail.", "The rest of the states lies in shells that aren't named, such as most elements' outer s, or in no orbital, as between the atoms. Most metals' empty p shells aren't projected on, so their neighbours' counts and shares take in part of that weight.", "The empty d shell of Sr is projected on for the shares, and not for the counts.", "The d shells of Sr and Y are wide enough to take in part of the neighbours' states, so their weight in the filled states and at the Fermi level can be too high.", "These states are calculated without spin–orbit coupling, which would split Pt 5d."], "structure": {"cell": {"a": 4.384, "c": 10.962}, "sites": [["Sr", "2g", 0, 0.5, 0.2693], ["Y", "1a", 0, 0, 0], ["Pt", "1c", 0.5, 0.5, 0.5], ["Pt", "1d", 0, 0, 0.5], ["Pt", "2g", 0, 0.5, 0.843], ["Ge", "1b", 0.5, 0.5, 0], ["Ge", "2g", 0, 0.5, 0.6177]], "relaxed_in": "r²SCAN", "starting_structure": "a calculated one from the Alexandria database"}, "values": {"filled_shells": {"Y 4d": {"electrons_per_atom": 2.1, "centre_eV": -2.93, "lower_mark_eV": -6.4, "upper_mark_eV": -0.4}, "Pt 5d": {"electrons_per_atom": 9.1, "centre_eV": -3.61, "lower_mark_eV": -5.2, "upper_mark_eV": -2.1}, "Ge 4s": {"electrons_per_atom": 1.5, "centre_eV": -9.12, "lower_mark_eV": -10.5, "upper_mark_eV": -3.0}, "Ge 4p": {"electrons_per_atom": 3.1, "centre_eV": -3.5, "lower_mark_eV": -5.9, "upper_mark_eV": -0.5}}, "states_at_the_fermi_level_per_eV_per_atom": 0.4, "mean_states_per_eV_per_atom_in_ranges_from_the_fermi_level": {"−1.5 to 0 eV": 0.45, "−0.3 to 0 eV": 0.44, "0 to 0.3 eV": 0.46, "0 to 1.5 eV": 0.45}, "shares_at_the_fermi_level_percent": {"Ge 4p": 29, "Pt 5d": 26, "Sr 4d": 17, "Y 4d": 11, "Ge 4s": 3, "the rest": 14}, "states_at_the_fermi_level_per_eV_per_atom_of_its_element": {"Sr 4d": 0.33, "Y 4d": 0.45, "Pt 5d": 0.26, "Ge 4s": 0.045, "Ge 4p": 0.39}}, "ground_state": {"method": "r²SCAN", "program": "our DFT code", "energy_above_hull_meV_per_atom": 109, "magnetic_order": "none"}, "notes_on_the_results": {"notes": ["Within 1.5 eV of the Fermi level the density of states, per eV and atom and averaged over about 0.1 eV, is highest (0.71) at −0.45 eV. It stays above half of that from −0.97 to +0.88 eV. Within 1.5 eV of the Fermi level it is lowest (0.28) at −1.25 eV."]}, "run_times": {"this_property": ["Our DFT code, r²SCAN single point with density of states, 2 runs (10 atoms, 256 k-points, 1,350-point k-mesh for the density of states): 32 to 38 s each on 16 vCPUs (AMD EPYC).", "Of these, the runs added for the analysis of the shells (methods run: r²SCAN) used 10 vCPU-minutes.", "Of these, the runs added for the analysis of the Fermi level (methods run: r²SCAN) used 8.5 vCPU-minutes.", "A calculation may also rest on runs that weren't added for it."]}}